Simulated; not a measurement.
{"formula": "LaGeTeO6", "space_group": "P312", "property": "lattice thermal conductivity", "of": {"temperature_K": 300}, "method": {"name": "harmonic phonons by finite displacements in r²SCAN", "program": "Our DFT code for the forces and phonopy 4.13 for the interpolation, with our own scripts for the force constants and sums", "known_error": "In our tests of r²SCAN, 11 of 136 crystals with a measured structure had an imaginary mode, and in 7 crystals whose lowest mode was at 20i to 73i cm⁻¹, VASP's lay within 9 cm⁻¹ of it."}, "notes": ["The electrons are smeared by 0.15 eV, which weakens any anomaly that comes from the Fermi surface.", "The k-points can move a metal's low modes far: in our tests a denser mesh raised one by half in one metal, and made a large imaginary one real in another.", "The spectrum is that of this magnetic state, and weak moments that the real metal lacks could hide an instability.", "The values leave out spin–orbit coupling.", "The remaining notes are on the crystal's structure and ground state.", "Without a U, r²SCAN can turn an insulating oxide or halide with moments into a metal.", "r²SCAN can give a metal moments that are too large, or that the real one lacks, and can choose the wrong order."], "caution": "Some of these results are doubtful; see the notes after them.", "values": {"conductivity_W_per_m_K": null}, "structure": {"cell": {"a": 5.225, "c": 5.225}, "sites": [["La", "1a", 0, 0, 0], ["Ge", "1d", "1/3", "2/3", 0.5], ["Te", "1f", "2/3", "1/3", 0.5], ["O", "6l", 0.0212, 0.3822, 0.7095]], "relaxed_in": "r²SCAN", "starting_structure": "a calculated one from the Alexandria database"}, "ground_state": {"method": "r²SCAN", "program": "our DFT code", "energy_above_hull_meV_per_atom": 137, "magnetic_order": "ferromagnetic", "kind_of_order_is_decided_in_this_method": false}, "notes_on_the_results": {"notes": ["No conductivity was calculated, since the Boltzmann equation needs every phonon to be real.", "The imaginary modes weren't calculated again with more k-points, although too few can make one where the bands are steep.", "There are imaginary modes at 3 of the 4 wavevectors that were calculated. The lowest calculated mode is 75i cm⁻¹ at Γ. It has 97% of its kinetic energy on O, and moves the atoms mostly perpendicular to c. O moves furthest. So in r²SCAN the crystal would distort at 0 K, but that functional can invent such a mode in a magnetic metal. In our test it gave a stable ferromagnet (hcp Co) a mode of about 250i cm⁻¹ in two codes, where PBEsol has a real one at 266 cm⁻¹.", "The remaining notes are on the crystal's structure and ground state.", "The magnetic order is undecided, since a rougher run with opposed spins, which are slight within the atomic spheres, ended near or below parallel spins and wasn't followed up.", "By the formula's charges, its Te has a partly filled s shell, so in the real crystal those ions may split into two valences, and have no moments. In our tests the lowest forms of BaBiO₃, SrBiO₃ and BiO₂ had two Bi sites and no moments."]}, "run_times": {"this_property": ["Our DFT code, r²SCAN single point (9 atoms, 648 k-points, spin-polarised): 58 s on 4 vCPUs (Intel Xeon).", "Our DFT code, r²SCAN single point, 46 runs (spin-polarised): from 17 s (9 atoms, 648 k-points) to 2.9 min (18 atoms, 324 k-points) on 16 vCPUs, summing to 51 min.", "phonopy, phonon spectrum and thermal properties from given force constants (9 atoms): 1 s on 4 vCPUs (AMD EPYC).", "phonopy, phonon density of states from given force constants (9 atoms): 2 s on 4 vCPUs (AMD EPYC).", "Together these used 14 vCPU-hours."]}}